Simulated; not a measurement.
{"formula": "La5PdGa4", "space_group": "P4/mmm", "property": "relaxed structure and formation energy", "method": {"name": "r²SCAN", "program": "dft", "known_error": "On alloys and other crystals with few anions or none in our tests, it missed measured formation enthalpies by 0.05 eV per atom and volumes by 1.5% on average. Its competing phases and elements may have used any of our builds. Put on one zero, their energies agreed within 0.13 meV per atom in nine of ten, but about one magnetic run in fifty ended in another state."}, "notes": ["The hull is built from a list of measured and predicted phases of these elements, in the same method. Most of those were relaxed by a learned potential and then loosely by DFT, which in a few left the potential's cell as it was.", "In our tests the cohesive energies of 22 transition metals missed by 0.4 eV per atom on average, and a compound carries its elements' errors in proportion.", "The states at the Fermi level are averaged over about 0.1 eV.", "A label such as La1 counts that element's sites, in the structure's order.", "The formation energy is relative to double hcp La, fcc Pd (ferromagnetic in r²SCAN, unlike the real metal; the moments lower that metal by about 10 meV per Pd atom) and α-Ga.", "Our list of phases has no other structure of this formula, so none was compared."], "structure": {"cell": {"a": 3.764, "c": 18.616}, "sites": [["La", "1a", 0, 0, 0], ["La", "2g", 0, 0, 0.2026], ["La", "2g", 0, 0, 0.4042], ["Pd", "1d", 0.5, 0.5, 0.5], ["Ga", "2h", 0.5, 0.5, 0.1004], ["Ga", "2h", 0.5, 0.5, 0.3024]], "relaxed_in": "r²SCAN", "before_relaxation": {"source": "a calculated one from the Alexandria database", "space_group": "P4/mmm", "cell": {"a": 3.759, "c": 18.685}, "sites": [["La", "1a", 0, 0, 0], ["La", "2g", 0, 0, 0.2023], ["La", "2g", 0, 0, 0.4043], ["Pd", "1d", 0.5, 0.5, 0.5], ["Ga", "2h", 0.5, 0.5, 0.1008], ["Ga", "2h", 0.5, 0.5, 0.302]]}}, "values": {"formation_energy_eV_per_atom": -0.644, "energy_above_hull_meV_per_atom": 77, "cohesive_energy_eV_per_atom": 4.16, "band_gap_eV": 0.0, "states_at_fermi_level_per_eV_per_atom": 0.45, "unenhanced_sommerfeld_coefficient_mJ_per_K2_per_mol_of_atoms": 1.05, "density_g_per_cm3": 6.8, "volume_Å3_per_atom": 26.37, "magnetic_order": "none", "dimensions_of_bonding": 3, "is_polar": false, "nearest_neighbours_Å": {"La–Pd": 3.2, "La–Ga": 3.25}, "neighbours": {"La1": "8 Ga at 3.25 Å and 6 La (4 at 3.76 and 2 at 3.77 Å)", "La2": "8 Ga (4 at 3.25 and 4 at 3.27 Å) and 6 La (1 at 3.75, 4 at 3.76 and 1 at 3.77 Å)", "La3": "4 Pd at 3.20 Å, 4 Ga at 3.27 Å and 6 La (1 at 3.57, 1 at 3.75 and 4 at 3.76 Å)", "Pd": "8 La at 3.20 Å", "Ga1": "8 La (4 at 3.25 and 4 at 3.27 Å)", "Ga2": "8 La (4 at 3.25 and 4 at 3.27 Å)"}, "shortest_distances_of_other_pairs_Å": {"Pd–Ga": 3.68, "Ga–Ga": 3.74, "Pd–Pd": 3.76}, "lowest_mixture_of_other_formulas": [{"formula": "LaGa", "space_group": "Cmcm", "share_of_atoms": 0.8, "formation_energy_eV_per_atom": -0.69, "structure_is_from": "the Materials Project"}, {"formula": "LaPd", "space_group": "Cmcm", "share_of_atoms": 0.2, "formation_energy_eV_per_atom": -0.844, "structure_is_from": "the Materials Project"}], "energy_above_that_mixture_meV_per_atom": 77}, "notes_on_the_results": {"notes": ["DFT reaches this structure both by itself and after a learned potential has taken the relaxation's first steps. No distortion of lower symmetry was looked for, except any that an order of spins or orbitals brings, so the crystal may be unstable against one.", "No lower state came from starting with parallel spins."]}, "run_times": {"relaxation_and_ground_state": ["The learned potential PET-MAD, first guess at the structure, which DFT may not use (10 atoms): 12 s on 4 vCPUs (AMD EPYC).", "r²SCAN single point, 6 runs (10 atoms): from 13 s (128 k-points, light settings) to 28 s (507 k-points) on 4 vCPUs (AMD EPYC), summing to 2.1 min.", "r²SCAN relaxation, 2 runs (10 atoms, 144 k-points): 10 s (2 steps) and 16 s (7 steps) on 16 vCPUs (AMD EPYC).", "r²SCAN relaxation (10 atoms, 50 k-points, 3 steps): 12 s on 4 vCPUs (AMD EPYC).", "r²SCAN single point with band energies (10 atoms, 256 k-points, bands at 100 k-points): 14 s on 16 vCPUs (AMD EPYC).", "Together these used 21 vCPU-minutes."]}}